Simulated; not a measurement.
{"formula": "Y2Ni2O7", "space_group": "Fd-3m", "property": "surface energy and band edges", "of": {"face": "(3 1 1)", "terminations": ["O, with half a plane of O at 0.88 Å, 2 Y (out of Y3Ni) at 1.11 Å, 2 O at 1.34 Å, O at 1.89 Å and O at 2.22 Å beneath it as cut", "2 O, with YNi (out of Y3Ni) at 0.97 Å, half a plane of O at 1.20 Å, O at 1.76 Å, 2 O at 1.94 Å and YNi3O2 at 2.45 Å beneath it as cut"]}, "method": {"name": "r²SCAN+U (U = 2.4 eV on Ni) on a slab", "program": "dft"}, "notes": ["The cut isn't flat, but goes round some atoms.", "The cut breaks 17.5 Y–O (2.12 to 2.42 Å) and 8.8 Ni–O (1.90 Å) bonds per nm², for the two new faces together.", "The slab's two sides differ, so its energy and stress are their means, and any pair of numbers is in the order of the terminations.", "With a U, the d or f electrons at a face may have several states, and no other was sought.", "The slab is bare and stoichiometric. A learned potential (PET-OMat) chose its cut.", "The remaining notes are on the crystal's structure and ground state.", "In a compound of low-spin Fe, Co or Ni without moments, the gap in r²SCAN+U can be too wide as well as too narrow."], "caution": "Some of these results are doubtful; see the notes after them.", "values": {"mean_surface_energy_J_per_m2": null, "ionisation_energy_eV": null, "electron_affinity_eV": null}, "structure": {"origin_choice": 2, "cell": {"a": 9.81}, "sites": [["Y", "16c", 0, 0, 0], ["Ni", "16d", 0.5, 0.5, 0.5], ["O", "8a", 0.125, 0.125, 0.125], ["O", "48f", 0.4217, 0.125, 0.125]], "relaxed_in": "r²SCAN+U (U = 2.4 eV on Ni)", "starting_structure": "a calculated one from the Alexandria database", "slab": {"atoms": 132, "thickness_A": 17.7, "surface_cell": {"a": 6.94, "b": 12.02, "gamma": 106.8}}}, "ground_state": {"method": "r²SCAN+U", "program": "dft", "energy_above_hull_meV_per_atom": 66, "magnetic_order": "none"}, "notes_on_the_results": {"notes": ["As cut, the slab has an electric field inside, from a polar cut or from charge that passes between its sides, and it wasn't relaxed. Another termination of this face needn't have one. Such a field tilts a slab's levels, and makes its energy depend on its thickness. So its figures are unreliable, and none is given as a value."], "on_the_method": {"known_error": "None applies, since it gives no value."}}, "run_times": {"this_property": ["The learned potential PET-OMat, first guess at the structure, which DFT may not use (22 atoms): 14 s on 4 vCPUs (Intel Xeon).", "The learned potential PET-OMat, screening and relaxations of candidate slabs, 5 runs: from 75 s (at most 128 atoms, 1 face) to 7.7 min (at most 200 atoms, 2 faces) on 16 vCPUs (AMD EPYC), summing to 20 min.", "r²SCAN+U single point, 15 runs: from 21 s (66 atoms, 9 k-points, cell with vacuum) to 14 min (132 atoms, 40 k-points, cell with vacuum) on 16 vCPUs, summing to 83 min.", "r²SCAN+U single point, 3 runs (22 atoms): from 23 s (150 k-points) to 44 s (180 k-points) on 4 vCPUs (AMD EPYC), summing to 1.7 min.", "r²SCAN+U single point, 2 runs: 39 s (22 atoms, 768 k-points) and 5.3 min (110 atoms, 32 k-points, cell with vacuum) on 16 vCPUs (AMD EPYC).", "r²SCAN+U single point, 2 runs: 7 s (66 atoms, 48 k-points, cell with vacuum) and 7 s (22 atoms, 928 k-points) on one H100 GPU.", "r²SCAN+U single point, 2 runs (22 atoms): 4.5 min (912 k-points) and 4.9 min (1,408 k-points) on 4 vCPUs (Intel Xeon).", "r²SCAN+U relaxation in a fixed cell, 3 runs (cell with vacuum): from 2.2 min (66 atoms, 12 k-points, 9 steps) to 15 min (110 atoms, 18 k-points, 4 steps) on 16 vCPUs, summing to 21 min.", "r²SCAN+U relaxation in a fixed cell (66 atoms, 24 k-points, cell with vacuum, 7 steps): 9 s on one H100 GPU.", "r²SCAN+U relaxation in a fixed cell, 2 runs (cell with vacuum): 4.6 min (110 atoms, 24 k-points, 8 steps) and 15 min (176 atoms, 18 k-points, 6 steps) on 16 vCPUs (AMD EPYC).", "r²SCAN+U single point with band energies (110 atoms, 48 k-points, bands at 14 k-points, cell with vacuum): 4.1 min on 16 vCPUs (AMD EPYC).", "r²SCAN+U single point with band energies, 2 runs (22 atoms, bands at 1 k-point): 8 s (4×4×4 k-mesh) and 8 s (5×5×5 k-mesh) on 4 vCPUs (AMD EPYC).", "HSE06 single point (22 atoms, 4×4×4 k-mesh): 20 s on 16 vCPUs (AMD EPYC).", "HSE06 single point (66 atoms, 9 k-points, cell with vacuum): 3.9 min on 16 vCPUs (AMD EPYC).", "HSE06 single point (110 atoms, 9 k-points, cell with vacuum): 9.3 min on 32 vCPUs (AMD EPYC).", "Together these used 48 vCPU-hours and 22 s of an H100.", "These runs were for 6 cuts of its faces together."]}}